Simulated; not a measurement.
{"formula": "SrTi4(PO4)6", "space_group": "R-3", "property": "Bader charges", "method": {"name": "r²SCAN, with Bader's analysis of the density", "program": "our DFT code", "known_error": "In our tests on over 100 crystals, our DFT code's and VASP's mean charges of an element differed by 0.01 e in the median, and by about 0.3 e at most, in perchlorates, where our DFT code's match a calculation with all the electrons."}, "notes": ["Sites are numbered by element in the order of the structure's list, and are given only where an element's atoms differ by 0.05 e or more.", "A Bader charge is not an oxidation state: in a salt it's usually smaller, and in an alloy it also counts how the atoms share the space.", "Our own script averages the atoms' charges, and gives any maximum of the density on a bond between two like atoms of a non-metal or metalloid to those atoms.", "The remaining notes are on the crystal's structure and ground state.", "In a wide-gap oxide of Ti, V, Nb, Ta, Mo or W, the gap in r²SCAN is typically 0 to 15% below the measured edge of absorption, by our tests."], "values": {"mean_charges_e": {"Sr": 1.72, "Ti": 2.47, "P": 3.91, "O": -1.46}, "charges_of_unlike_sites_e": {"O1": -1.5, "O2": -1.43, "O3": -1.43, "O4": -1.49}, "mean_basin_volumes_Å3": {"Sr": 17.9, "Ti": 6.8, "P": 2.7, "O": 15.6}}, "structure": {"cell": {"a": 8.323, "c": 22.684}, "sites": [["Sr", "3a", 0, 0, 0], ["Ti", "6c", 0, 0, 0.1492], ["Ti", "6c", 0, 0, 0.3548], ["P", "18f", 0.003, 0.2856, 0.7482], ["O", "18f", 0.0142, 0.1889, 0.0908], ["O", "18f", 0.0142, 0.8187, 0.1942], ["O", "18f", 0.0716, 0.2179, 0.4002], ["O", "18f", 0.0767, 0.2187, 0.6976]], "relaxed_in": "r²SCAN", "starting_structure": "a calculated one from the Materials Project"}, "ground_state": {"method": "r²SCAN", "program": "our DFT code", "energy_above_hull_meV_per_atom": 0, "magnetic_order": "none"}, "notes_on_the_results": {"notes": ["The basins leave out 4% of the cell, where the density is under 0.001 electrons per bohr³."]}, "run_times": {"this_property": ["Our DFT code, r²SCAN single point with Bader charges (35 atoms, 98 k-points): 22 s on 16 vCPUs (AMD EPYC)."]}}